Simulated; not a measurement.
{"formula": "NbN", "space_group": "P6_3/mmc", "property": "lattice thermal conductivity", "of": {"temperature_K": 600}, "method": {"name": "the phonons' Boltzmann equation with three-phonon, four-phonon and isotope scattering but none by electrons, and wave-like tunnelling between branches, on forces from r²SCAN", "program": "The DFT code, phono3py 4.13 and FourPhonon 1.3, with our own scripts for the force constants", "known_error": "In our test on six metals, against the lattice's part in published calculations that have the electrons' scattering, three came within 15% and three were about 2 to 4 times too high, and four carbides and nitrides that we checked for their high values were 4 to 9 times too high."}, "notes": ["The conductivity is a mean over directions, for the perfect lattice as it is at 0 K, whether or not that survives to this temperature.", "The force constants were fitted to the forces in 84 randomly displaced supercells, without the long-range forces of Born charges, which need a gap.", "In r²SCAN the crystal has no gap, or one of under 0.1 eV. Heat that electrons carry, which is most of a good metal's, is left out, and so is their scattering of phonons. In our test, InAs, InSb and black phosphorus, whose calculated gaps are under 0.1 eV, came within 13% of their measured conductivities. Cu, TiC and θ-TaN came within 15% of the lattice's part in published calculations that have that scattering, but W was 4 times as high. Al was about 2 to 3.5 times as high as published even without it. TiN, HfN, TaC and NbC, which were checked for their high values, were 4 to 9 times as high as published lattice parts.", "The strongest bonds set the cubic forces' share, which says little of a loosely held atom.", "The carriers' medians are weighted by the heat that each mode carries, and that of the free path needn't be the product of the other two. These medians follow whichever modes still carry the heat, so more scattering can raise them.", "Branches are counted from the lowest at each wavevector.", "The phonons' mesh has 3,971 wavevectors, and a listed mode's share of the heat is that of all its equivalent wavevectors together. The modes nearest Γ also stand for the longer waves that the mesh misses, so their shares, and those of the lowest frequencies, depend on the mesh.", "The grains' walls are taken to scatter every phonon. The values by axis within one grain have the bulk crystal's tunnelling.", "The heat capacity and the diffusivity too are the vibrations' alone.", "The supercells' electrons are smeared by 0.2 eV, which weakens any anomaly that comes from the Fermi surface.", "Wavevectors q are in the reciprocal axes of the conventional cell.", "The remaining notes are on the crystal's structure and ground state.", "A real form can lie above another if it is made at high pressure or temperature. DFT can also misrank two forms, as r²SCAN puts rutile above anatase, and hcp Co above bcc."], "caution": "Some of these results are doubtful; see the notes after them.", "values": {"conductivity_W_per_m_K": 60, "conductivity_by_axis_W_per_m_K": {"a": 64, "b": 64, "c": 51}, "isotopically_pure_conductivity_W_per_m_K": 60, "conductivity_in_100_nm_grains_W_per_m_K": 32, "conductivity_by_axis_within_one_100_nm_grain_W_per_m_K": {"a": 36, "b": 36, "c": 24}, "frequency_below_which_heat_is_carried_in_100_nm_grains_cm-1": {"50%": 190, "90%": 259}, "percent_of_heat_by_the_lowest_three_branches_in_100_nm_grains": 68, "lattice_thermal_diffusivity_mm2_per_s": 17, "isochoric_heat_capacity_MJ_per_m3_K": 3.58, "heat_carriers": {"median_free_path_nm": 91, "median_speed_km_per_s": 4.2, "median_lifetime_ps": 19, "percent_of_heat_capacity_that_carries_half_the_heat": 3.3}, "frequency_below_which_heat_is_carried_cm-1": {"50%": 182, "90%": 236}, "percent_of_heat_by_frequency_cm-1": {"0 to 50": 5, "50 to 100": 6, "100 to 150": 16, "150 to 200": 44, "200 to 250": 22, "250 to 300": 5, "over 300": 3}, "percent_of_heat_by_branch": {"1": 20, "2": 26, "3": 26, "4": 13, "5": 11, "6": 3, "7 to 12": 2}, "modes_that_carry_the_most_heat": [{"branch": 3, "at": "q = (0, 0, 1/11)", "equivalent_wavevectors": 2, "frequency_cm-1": 48, "speed_km_per_s": 8.8, "lifetime_ps": 190, "percent_of_heat": 1.9}, {"branch": 3, "at": "q = (1/19, 0, 0)", "equivalent_wavevectors": 6, "frequency_cm-1": 59, "speed_km_per_s": 8.5, "lifetime_ps": 49, "percent_of_heat": 1.6}, {"branch": 4, "at": "q = (2/19, 1/19, 3/11)", "equivalent_wavevectors": 24, "frequency_cm-1": 189, "speed_km_per_s": 6.2, "lifetime_ps": 33, "percent_of_heat": 1.5}, {"branch": 5, "at": "q = (1/19, 0, 4/11)", "equivalent_wavevectors": 12, "frequency_cm-1": 188, "speed_km_per_s": 7.3, "lifetime_ps": 42, "percent_of_heat": 1.2}, {"branch": 2, "at": "q = (1/19, 0, 1/11)", "equivalent_wavevectors": 12, "frequency_cm-1": 46, "speed_km_per_s": 5.2, "lifetime_ps": 56, "percent_of_heat": 1.2}, {"branch": 3, "at": "q = (2/19, 1/19, 1/11)", "equivalent_wavevectors": 24, "frequency_cm-1": 154, "speed_km_per_s": 7.2, "lifetime_ps": 17, "percent_of_heat": 1.1}, {"branch": 3, "at": "q = (3/19, 1/19, 1/11)", "equivalent_wavevectors": 24, "frequency_cm-1": 197, "speed_km_per_s": 5.7, "lifetime_ps": 27, "percent_of_heat": 1.1}, {"branch": 3, "at": "q = (2/19, 1/19, 2/11)", "equivalent_wavevectors": 24, "frequency_cm-1": 168, "speed_km_per_s": 6.8, "lifetime_ps": 17, "percent_of_heat": 1.0}], "heat_capacity_weighted_anharmonic_linewidth_percent_of_frequency": 0.74, "cubic_forces_at_classical_thermal_displacements_percent_of_harmonic": 15, "four_phonon_percent_of_heat_carrying_phonons_scattering": 13, "tunnelling_percent_of_conductivity": 0}, "structure": {"cell": {"a": 2.97, "c": 5.58}, "sites": [["Nb", "2c", "1/3", "2/3", 0.25], ["N", "2a", 0, 0, 0]], "relaxed_in": "r²SCAN", "starting_structure": "a measured one from the Crystallography Open Database"}, "ground_state": {"method": "r²SCAN", "program": "dft", "energy_above_hull_meV_per_atom": 27, "magnetic_order": "none"}, "notes_on_the_results": {"notes": ["Its phonons live so long that scattering by electrons, which is left out, may well dominate. So the conductivity may be several times too high, and fall too fast with temperature.", "The conductivity would be 20% higher without four-phonon scattering, and 7% lower in the relaxation-time approximation.", "Our own correction for the longest sound waves, which phono3py's mesh samples poorly, gives 3% of the conductivity.", "By the fitted force constants, the lowest optical mode at Γ is 174 cm⁻¹, moving the atoms mostly perpendicular to c, with 100% of its kinetic energy on Nb; and the lowest mode of the waves that double the cell, at A, is 131 cm⁻¹, moving the atoms mostly perpendicular to c, with 93% of its kinetic energy on Nb.", "A separate calculation of its harmonic spectrum, by frozen waves, found no imaginary mode at its own wavevectors.", "The remaining notes are on the crystal's structure and ground state.", "The crystal lies 27 meV per atom above another structure of this formula, one built by analogy with a form of TaN, in space group P-62m."]}, "run_times": {"this_property": ["Drawing of randomly displaced supercells: 1 s on 4 vCPUs (AMD EPYC).", "r²SCAN single point, 78 runs: from 8 s (20 atoms, 80 k-points) to 44 s (32 atoms, 144 k-points) on 16 vCPUs, summing to 19 min.", "r²SCAN single point, 10 runs (16 atoms): from 18 s to 23 s (both of those: 108 k-points) on 4 vCPUs (AMD EPYC), summing to 3.5 min.", "phono3py and FourPhonon, phonon Boltzmann transport with three-phonon scattering and randomly sampled four-phonon processes, after a fit of force constants to given forces (4 atoms, 3,971 three-phonon q-points): 5.5 min on 16 vCPUs (AMD EPYC).", "Together these used 6.9 vCPU-hours."]}}